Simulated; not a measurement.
{"formula": "RbAuS", "space_group": "Cmcm", "property": "electronic permittivity and Born charges", "method": {"name": "HSE06 perturbation theory, with the ions held, on the structure from r²SCAN+rVV10", "program": "dft", "known_error": "In our tests of HSE06 on 19 crystals without moments, the electronic permittivity was typically 2% from the measured one, and at worst 35% too low."}, "notes": ["The indices and the reflectance, at normal incidence, hold well below the gap and above the vibrations, and the polarisability is by Clausius and Mossotti's relation. A single permittivity is a mean over directions, and the single index and the reflectance follow from the mean electronic permittivity. The principal indices are listed lowest first, and the birefringence is their spread.", "Tensors have x along a and y in the plane of a and b, and a Born tensor is that of the atom at its site's listed position, with a row for each direction of the field.", "The structure's stability wasn't tested in HSE06.", "The values leave out spin–orbit coupling.", "The remaining notes are on the crystal's structure and ground state.", "The gap in r²SCAN+rVV10 is typically 20 to 30% too narrow, by our tests.", "With spin–orbit coupling a gap in r²SCAN+rVV10 is usually too narrow, so it needn't be nearer the real one than the gap without."], "caution": "The crystal's structure or ground state is in some doubt; see the notes after the results.", "values": {"electronic_permittivity": 4.14, "refractive_index": 2.04, "principal_refractive_indices": [1.813, 2.004, 2.263], "birefringence": 0.45, "reflectance_below_the_gap": 0.116, "electronic_polarisability_Å3_per_formula_unit": 10.6, "electronic_permittivity_tensor": [[3.29, 0, 0], [0, 4.02, 0], [0, 0, 5.12]], "born_charges_e": [{"site": "Rb", "mean": 1.29, "tensor": [[1.37, 0, 0], [0, 1.32, 0], [0, 0, 1.17]]}, {"site": "Au", "mean": 0.14, "tensor": [[-0.49, 0, 0], [0, 0.27, -0.64], [0, -1.1, 0.66]]}, {"site": "S", "mean": -1.43, "tensor": [[-0.88, 0, 0], [0, -1.59, 0], [0, 0, -1.83]]}]}, "structure": {"cell": {"a": 6.547, "b": 8.117, "c": 6.502}, "sites": [["Rb", "4c", 0, 0.3756, 0.25], ["Au", "4a", 0, 0, 0], ["S", "4c", 0, 0.7962, 0.25]], "relaxed_in": "r²SCAN+rVV10", "starting_structure": "a measured one from the Crystallography Open Database"}, "ground_state": {"method": "r²SCAN+rVV10", "program": "dft", "energy_above_hull_meV_per_atom": 0, "magnetic_order": "none"}, "notes_on_the_results": {"notes": ["The remaining notes are on the crystal's structure and ground state.", "Learned potentials relaxed some other structures of this formula and put them higher, and DFT didn't calculate them, so one may still be lower."]}, "run_times": {"this_property": ["HSE06 single point (6 atoms, 32 k-points): 8 s on 16 vCPUs (AMD EPYC).", "HSE06 DFPT permittivity and Born charges with their ground state (6 atoms, 32 k-points, further k-points of its own for the field's response): 33 s on 16 vCPUs (AMD EPYC).", "Together these used 11 vCPU-minutes."]}}